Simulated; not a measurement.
{"formula": "MgCdSn2As4", "space_group": "I-4", "property": "Seebeck coefficient against doping and temperature", "of": {"carriers": "holes"}, "method": {"name": "Boltzmann equation at a constant relaxation time, on HSE06's bands with spin–orbit coupling, as our own script fitted them to its levels and r²SCAN's", "program": "The DFT code and BoltzTraP2 26.3.1", "known_error": "In our tests on 16 doped crystals with gaps under 1 eV in r²SCAN, it missed 66 measured coefficients by 20 μV/K in the median, and nine in ten by under 70."}, "notes": ["BoltzTraP2 interpolated the bands from 168 k-points that symmetry leaves distinct, and misses further points near the edges by about 2 meV.", "Each mass is that of one parabolic band with as many holes and the same conductivity or Seebeck coefficient.", "The values without an axis are for grains of all orientations side by side.", "While one sign of carrier conducts, the coefficient depends on how the relaxation time changes with energy, and not on its length. The second set of values has scattering in proportion to the density of states, which in doped crystals missed measurements by more, nearly always falling short, and sometimes had the wrong sign.", "Doping only moves the Fermi level in the static crystal's bands, which is crude at 10²¹ per cm³. Phonon drag and polarons are left out, and whether the crystal can be so doped or so heated isn't calculated."], "caution": "Some of these results are doubtful; see the notes after them.", "structure": {"cell": {"a": 6.094, "c": 11.909}, "sites": [["Mg", "2a", 0, 0, 0], ["Cd", "2c", 0, 0.5, 0.25], ["Sn", "2b", 0, 0, 0.5], ["Sn", "2d", 0, 0.5, 0.75], ["As", "8g", 0.2469, 0.2521, 0.8765]], "relaxed_in": "r²SCAN+rVV10", "starting_structure": "a calculated one from the Open Quantum Materials Database"}, "values": {"net_doping_per_cm3": [1e+18, 1e+19, 1e+20, 1e+21], "seebeck_coefficient_microvolt_per_K": {"300 K": [435, 253, 112, 42], "600 K": [567, 372, 196, 81], "900 K": [574, 445, 258, 113]}, "seebeck_coefficient_with_scattering_by_density_of_states_microvolt_per_K": {"300 K": [305, 142, 56, 15], "600 K": [450, 263, 113, 32], "900 K": [-254, 314, 164, 49]}, "seebeck_coefficient_by_axis_microvolt_per_K": {"a": {"300 K": [449, 261, 111, 43], "600 K": [569, 374, 196, 82], "900 K": [573, 445, 258, 114]}, "c": {"300 K": [412, 239, 114, 40], "600 K": [563, 369, 197, 79], "900 K": [576, 443, 258, 112]}}, "conductivity_over_relaxation_time_1e18_per_ohm_m_s": {"300 K": [0.061, 0.58, 5.2, 42], "600 K": [0.052, 0.51, 4.9, 42], "900 K": [0.05, 0.47, 4.6, 40]}, "conductivity_over_relaxation_time_by_axis_1e18_per_ohm_m_s": {"a": {"300 K": [0.056, 0.56, 5.1, 42], "600 K": [0.051, 0.5, 4.8, 41], "900 K": [0.05, 0.47, 4.5, 40]}, "c": {"300 K": [0.07, 0.62, 5.2, 44], "600 K": [0.054, 0.54, 5.0, 43], "900 K": [0.052, 0.49, 4.7, 41]}}, "undoped_seebeck_coefficient_microvolt_per_K": {"600 K": -498, "900 K": -321}, "undoped_seebeck_coefficient_with_scattering_by_density_of_states_microvolt_per_K": {"600 K": -662, "900 K": -430}, "undoped_seebeck_coefficient_by_axis_microvolt_per_K": {"a": {"600 K": -504, "900 K": -326}, "c": {"600 K": -487, "900 K": -312}}, "undoped_conductivity_over_relaxation_time_1e18_per_ohm_m_s": {"600 K": 0.0012, "900 K": 0.032}, "undoped_conductivity_over_relaxation_time_by_axis_1e18_per_ohm_m_s": {"a": {"600 K": 0.0012, "900 K": 0.032}, "c": {"600 K": 0.0012, "900 K": 0.032}}, "undoped_carriers_of_each_sign_per_cm3": {"600 K": 3100000000000000.0, "900 K": 9.1e+16}, "fermi_level_below_the_valence_band_top_eV": {"300 K": [-0.05, 0.01, 0.11, 0.35], "600 K": [-0.19, -0.06, 0.08, 0.33], "900 K": [-0.35, -0.17, 0.03, 0.31]}, "conductivity_mass_in_electron_masses": {"300 K": [0.46, 0.49, 0.55, 0.66], "600 K": [0.54, 0.55, 0.58, 0.67], "900 K": [0.59, 0.59, 0.61, 0.7]}, "seebeck_mass_in_electron_masses": {"300 K": [0.64, 0.7, 0.89, 1.4], "600 K": [0.89, 0.9, 1.0, 1.4], "900 K": [1.1, 1.1, 1.1, 1.4]}, "highest_power_factor_over_relaxation_time_1e10_W_per_m_K2_s": {"300 K": 7.5, "600 K": 27, "900 K": 52}, "doping_at_that_power_factor_per_cm3": {"300 K": 1e+21, "600 K": 1e+21, "900 K": 1e+21}, "seebeck_coefficient_at_that_power_factor_microvolt_per_K": {"300 K": 42, "600 K": 81, "900 K": 113}, "with_a_coefficient_of_at_least_100_microvolt_per_K": {"highest_power_factor_over_relaxation_time_1e10_W_per_m_K2_s": {"300 K": 6.6, "600 K": 26}, "doping_at_that_power_factor_per_cm3": {"300 K": 1e+20, "600 K": 6e+20}, "seebeck_coefficient_at_that_power_factor_microvolt_per_K": {"300 K": 101, "600 K": 101}}, "gap_of_these_bands_eV": 0.8}, "ground_state": {"method": "r²SCAN+rVV10", "program": "dft", "energy_above_hull_meV_per_atom": 0, "magnetic_order": "none"}, "notes_on_the_results": {"notes": ["The bands are r²SCAN's, corrected by a fit to HSE06's own levels at 37 k-points. Near the edges the fit misses a point that is left out of it by about 3 meV, on average.", "The bands have a gap of 0.80 eV, against a gap of 0.49 eV in r²SCAN with spin–orbit coupling. HSE06 was made self-consistent on a thin k-mesh, which can widen a narrow gap by about 0.05 eV.", "Within 0.3 eV of their top, the valence bands have maxima at Γ (one valley).", "The undoped crystal's own electrons and holes change the coefficient by 10 μV/K or more up to 10¹⁸ per cm³ at 900 K, and the second set's often at heavier doping and lower temperature too. Those values hang on the gap, and on giving electrons and holes the same relaxation time.", "The undoped values hang on the gap, and the coefficient above all on the assumption that electrons and holes have the same relaxation time. At 600 and 900 K they hold only for a perfect crystal, since a real one's defects can outnumber so few carriers. At 300 K the gap is too wide for the sums to give them.", "The highest power factor is sought among the dopings of 10¹⁷ to 10²¹ per cm³ that give the coefficient the carriers' own sign, and leave the Fermi level within 0.5 eV of the gap. At 300, 600 and 900 K it is still rising at one of those limits. At 300 and 600 K its coefficient is under 100 μV/K in size, so the carriers' own conduction of heat would leave a poor thermoelectric.", "The remaining notes are on the crystal's structure and ground state.", "At its size, the gap in r²SCAN+rVV10 is typically 20 to 40% too narrow, by our tests, and can be under half the real one."]}, "run_times": {"this_property": ["r²SCAN single point, 2 runs (8 atoms): 11 s (4×4×4 k-mesh) and 19 s (200 k-points) on 4 vCPUs (AMD EPYC).", "r²SCAN single point with band energies, 2 runs (8 atoms, 5×5×5 k-mesh): 12 s (bands at 3 k-points) and 30 s (bands at 97 k-points) on 4 vCPUs (AMD EPYC).", "r²SCAN+SOC single point with band energies, 5 runs (8 atoms, 5×5×5 k-mesh): from 15 s (bands at 5 k-points) to 41 s (bands at 80 k-points) on 16 vCPUs (AMD EPYC), summing to 2.2 min.", "Gaussian-process model of a hybrid's correction to the bands, 3 runs: 1 to 2 s each on 4 vCPUs (AMD EPYC), summing to 4 s.", "HSE06+SOC single point with band energies, 2 runs (8 atoms, 16 k-points, light settings): 3.8 min (bands at 18 k-points) and 3.9 min (bands at 14 k-points) on 16 vCPUs (AMD EPYC).", "BoltzTraP2, band interpolation and Boltzmann transport (8 atoms, 10 bands, 168 irreducible k-points): 12 s on 4 vCPUs (AMD EPYC).", "BoltzTraP2, band interpolation and search for valleys (8 atoms, 10 bands, 168 irreducible k-points): 11 s on 4 vCPUs (AMD EPYC).", "Together these used 2.7 vCPU-hours."]}}